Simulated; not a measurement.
{"formula": "CdS", "space_group": "F-43m", "property": "a dopant's or impurity's charge states, levels and formation energy", "of": {"defect": "Pd on Cd's site"}, "series": ["Guests on Cd's site in CdS (F-43m)", "Pd on Cd's site in different crystals"], "results": {"r²SCAN": {"method": {"name": "r²SCAN supercell at one k-point, searched from several starting structures in PBEsol, corrected for its size, and set against HSE06's band edges, with the energies of the states that are stable or nearly so from a larger supercell of 128 atoms", "program": "VASP 6.6.1 for the supercells and the alignment of the band edges, and our DFT code for the host's permittivities, gap in HSE06 and competing phases, with our own scripts for the search, the relaxations and the size correction", "known_error": "As it's run here, against 33 measured levels of 4d and 5d metals on a site (21 in Si or Ge), this method was 0.18 eV off on average, or 14% of the gap (35% at worst), and mostly too high, where guessing mid-gap is 26% off. Any that it didn't find in the gap (5) count as at its edge. That passed our mark. The tests of the method as it's run here weren't blind: the calculation, and our rules for which values count, were refined after results on those cases had been seen, though nothing was fitted to them. Formation energies were checked only for 8 interstitial 3d metals in Si, and were 0.43 eV (16%) from measured ones on average, and mostly too low.", "formation_energies": "They are VASP's, all raised by 0.04 eV, which is our DFT code's difference from it on single points at a charge of 0, each with its own elements. That is because VASP's PAW files here are lighter."}, "values": {"host_band_gap_in_HSE06_eV": 2.11, "stable_charges": [1, 0, -1], "transition_levels": [{"charges": "+1/0", "above_valence_band_eV": 0.71, "below_conduction_band_eV": 1.4}, {"charges": "0/-1", "above_valence_band_eV": 1.7, "below_conduction_band_eV": 0.41}], "formation_energy_with_fermi_level_at_valence_band_top_eV": {"+3": 1.45, "+2": 1.34, "+1": 1.11, "0": 1.82, "-1": 3.52, "-2": 6.22}, "formation_energy_with_fermi_level_in_mid_gap_eV": 1.82, "growth_for_these_energies": {"favours_the_defect": "most", "chemical_potentials_from_elements_at_0_K_eV": {"Pd": -0.14, "Cd": -0.82}, "in_equilibrium_with": ["solid PdS from the Materials Project"]}, "unpaired_electrons": {"+1": 3, "0": 2, "-1": 1}}, "bader_charges": {"method": "Bader's partition of r²SCAN's density in our DFT code, on VASP's structures and spins, in units of e. They are usually much smaller than formal charges.", "by_the_cell's_charge": {"+1": {"guest": 0.57, "atom_that_it_replaces": 0.94, "nearest_neighbours": [{"element": "S", "count": 4, "mean_charge": -0.76, "in_the_perfect_crystal": -0.94}]}, "0": {"guest": 0.5, "atom_that_it_replaces": 0.94, "nearest_neighbours": [{"element": "S", "count": 4, "mean_charge": -0.83, "in_the_perfect_crystal": -0.94}]}, "−1": {"guest": 0.31, "atom_that_it_replaces": 0.94, "nearest_neighbours": [{"element": "S", "count": 4, "mean_charge": -0.87, "in_the_perfect_crystal": -0.94}]}}}, "second_code": {"method": "Our DFT code repeated the stable states in r²SCAN as single points on VASP's structures and spins, with its own PAW files and its own energies of the elements. It then searched each for a lower electronic state, with the spin free and the atoms held. The structures, the band edges, any change in a larger supercell and any hydrogen-like estimate are taken from the first calculation, so those aren't checked.", "levels_above_valence_band": {"(+1/0)": {"VASP_eV": 0.71, "dft_eV": 0.7, "difference_as_percent_of_the_gap": -0.4}, "(0/−1)": {"VASP_eV": 1.7, "dft_eV": 1.69, "difference_as_percent_of_the_gap": -0.3}}, "formation_energy_from_the_elements_in_mid_gap": {"VASP_eV": 2.46, "dft_eV": 2.5, "difference_as_percent": 1.7}, "search_by_charge": {"+1": "It found no state more than 0.05 eV lower.", "0": "It found no state more than 0.05 eV lower.", "−1": "It found no state more than 0.05 eV lower."}}}, "HSE06": {"method": {"name": "HSE06 supercell at one k-point, with the atoms relaxed from where r²SCAN left them after a search in PBEsol, and corrected for its size, with r²SCAN's changes of energy in a larger supercell of 128 atoms", "program": "Our DFT code, after the semilocal runs in VASP 6.6.1, with our own scripts for the search, the relaxations and the size correction", "known_error": "As it's run here, against 33 measured levels of 4d and 5d metals on a site (21 in Si or Ge), this method was 0.12 eV off on average, or 10% of the gap (32% at worst), and mostly too high, where guessing mid-gap is 26% off. Any that it didn't find in the gap (6) count as at its edge. That passed our mark. The tests of the method as it's run here weren't blind: the calculation, and our rules for which values count, were refined after results on those cases had been seen, though nothing was fitted to them."}, "values": {"host_band_gap_eV": 2.11, "stable_charges": [2, 1, 0, -1], "transition_levels": [{"charges": "+2/+1", "above_valence_band_eV": 0.27, "below_conduction_band_eV": 1.83}, {"charges": "+1/0", "above_valence_band_eV": 0.5, "below_conduction_band_eV": 1.61}, {"charges": "0/-1", "above_valence_band_eV": 1.53, "below_conduction_band_eV": 0.57}], "capture_of_a_carrier": {"charge_before": -1, "captures": "hole", "zero_phonon_line_eV": 1.53, "relaxation_energy_eV": 0.26, "mean_phonon_energy_meV": 29, "huang_rhys_factor": 8.9, "classical_barrier_to_nonradiative_capture_eV": 1.55, "emission_peak_if_radiative_eV": 1.27, "emission_width_at_300_K_eV": 0.29}}}, "DD-RSH-CAM": {"method": {"name": "DD-RSH-CAM supercell at one k-point, with the atoms relaxed from where r²SCAN left them after a search in PBEsol, and corrected for its size, with r²SCAN's changes of energy in a larger supercell of 128 atoms", "program": "Our DFT code, after the semilocal runs in VASP 6.6.1, with our own scripts for the search, the relaxations and the size correction", "known_error": "As it's run here, against 31 measured levels of 4d and 5d metals on a site (21 in Si or Ge), this method was 0.17 eV off on average, or 13% of the gap (32% at worst), and mostly too high, where guessing mid-gap is 25% off. Any that it didn't find in the gap (6) count as at its edge. That passed our mark. It gave no value for 2 more. The tests of the method as it's run here weren't blind: the calculation, and our rules for which values count, were refined after results on those cases had been seen, though nothing was fitted to them."}, "values": {"host_band_gap_eV": 2.68, "stable_charges": [2, 1, 0, -1], "transition_levels": [{"charges": "+2/+1", "above_valence_band_eV": 0.58, "below_conduction_band_eV": 2.1}, {"charges": "+1/0", "above_valence_band_eV": 0.65, "below_conduction_band_eV": 2.03}, {"charges": "0/-1", "above_valence_band_eV": 1.87, "below_conduction_band_eV": 0.81}], "capture_of_a_carrier": {"charge_before": -1, "captures": "hole", "zero_phonon_line_eV": 1.87, "relaxation_energy_eV": 0.36, "mean_phonon_energy_meV": 27, "huang_rhys_factor": 13.2, "classical_barrier_to_nonradiative_capture_eV": 1.61, "emission_peak_if_radiative_eV": 1.51, "emission_width_at_300_K_eV": 0.33}}}}, "formation_energy_from_the_elements_in_mid_gap": {"about": "The guest comes from its element at 0 K, and any atom that it replaces returns to its own, so no compound limits their chemical potentials. The Fermi level is in the middle of HSE06's gap, and each method has its own lowest charge there. The elements have r²SCAN's structures and magnetic orders in each method, but for weak moments and moves worth under 0.05 eV, and any change that r²SCAN found in a larger supercell is added in each. Unless it's noted otherwise, the r²SCAN and rev-vdW-DF2 values are VASP's, shifted by our DFT code's difference from it on single points in r²SCAN. The HSE06 value comes from the same code and supercells as its levels, with no dispersion forces. The rev-vdW-DF2 value comes from single points in VASP on r²SCAN's structures and spins, at each charge within 0.5 eV of the lowest in r²SCAN. HSE06's and rev-vdW-DF2's formation energies haven't been checked against measurements. HSE06's value rests on elemental Pd, and a hybrid is poorly suited to a metal with partly filled d bands.", "r²SCAN": {"program": "VASP, shifted towards our DFT code", "charge": 0, "energy_eV": 2.5}, "HSE06": {"program": "our DFT code", "charge": 0, "energy_eV": 2.23, "by_charge_with_fermi_level_at_valence_band_top_eV": {"+2": 1.46, "+1": 1.74, "0": 2.23, "−1": 3.77}}, "rev-vdW-DF2": {"program": "VASP, shifted towards our DFT code", "charge": 0, "energy_eV": 2.4}, "agreement": {"on_the_sign": "they agree", "spread_eV": 0.27, "spread_as_percent_of_the_mean_size": 11}}, "explaining_quantities": {"about": "These are for the first supercell, and the charges that came out stable, except those whose energy is only an estimate. Each functional relaxes from the last one's structure, and stops once it's predicted to gain under 8 meV more (16 in r²SCAN, after its first step), so distances may be a few hundredths of an Å off its own minimum, or still the last one's. One k-point can split bonds that should be equal, by as much as 6% for a soft centre in a narrow gap, and so a splitting of that size doesn't show a real distortion. A guest's move off its site may be false too. Orbitals are Kohn–Sham ones at the supercell's one k-point, which misses the band edges, and count from that functional's own valence-band top with no correction for the cell's charge, so they aren't transition levels. The nearest atoms needn't all be bonded.", "host_band_edges_on_r²SCAN's_structure_with_the_mean_potentials_aligned": {"r²SCAN": {"valence_band_top_eV": 0.0, "conduction_band_bottom_eV": 1.53}, "HSE06": {"valence_band_top_eV": -0.39, "conduction_band_bottom_eV": 1.72}}, "host_static_permittivity_in_r²SCAN_principal_values": [9.1, 9.1, 9.1], "r²SCAN": {"moments_and_shares": "within VASP's atomic spheres", "nearest_atoms_of_the_replaced_atom_Å": {"S": [2.54, 2.54, 2.55, 2.55]}, "by_charge": {"+1": {"no_atom_moved_in_this_functional": true, "nearest_atoms_Å": {"S": [2.38, 2.38, 2.39, 2.39]}, "guest_off_its_site_Å": 0.04, "largest_move_of_a_host_atom_Å": 0.18, "the_cell's_moment_μB": 3, "moment_on_the_guest_μB": 1.16, "highest_filled_orbital": {"eV": -0.02, "percent_on_the_guest": 12}, "lowest_empty_orbital": {"eV": 0.45, "percent_on_the_guest": 55}}, "0": {"nearest_atoms_Å": {"S": [2.42, 2.44, 2.45, 2.45]}, "guest_off_its_site_Å": 0.16, "largest_move_of_a_host_atom_Å": 0.2, "the_cell's_moment_μB": 2, "moment_on_the_guest_μB": 1.0, "highest_filled_orbital": {"eV": 0.34, "percent_on_the_guest": 57}, "lowest_empty_orbital": {"eV": 1.08, "percent_on_the_guest": 64}}, "-1": {"nearest_atoms_Å": {"S": [2.41, 2.41, 2.49, 2.49]}, "guest_off_its_site_Å": 0.01, "largest_move_of_a_host_atom_Å": 0.16, "the_cell's_moment_μB": 1, "moment_on_the_guest_μB": 0.63, "highest_filled_orbital": {"eV": 1.32, "percent_on_the_guest": 72}, "lowest_empty_orbital": {"eV": 1.81, "percent_on_the_guest": 73}}}}, "HSE06": {"moments_and_shares": "Hirshfeld's and Voronoi's, in our DFT code", "nearest_atoms_of_the_replaced_atom_Å": {"S": [2.54, 2.54, 2.55, 2.55]}, "by_charge": {"+2": {"nearest_atoms_Å": {"S": [2.22, 2.28, 2.28], "Cd": [3.44]}, "guest_off_its_site_Å": 1.26, "largest_move_of_a_host_atom_Å": 2.16, "the_cell's_moment_μB": 0, "highest_filled_orbital": {"eV": 0.23, "percent_on_the_guest": 11}, "lowest_empty_orbital": {"eV": 2.23, "percent_on_the_guest": 39}}, "+1": {"nearest_atoms_Å": {"S": [2.4, 2.4, 2.41, 2.41]}, "guest_off_its_site_Å": 0.03, "largest_move_of_a_host_atom_Å": 0.16, "the_cell's_moment_μB": 3, "moment_on_the_guest_μB": 1.28, "highest_filled_orbital": {"eV": -0.08, "percent_on_the_guest": 4}, "lowest_empty_orbital": {"eV": 1.1, "percent_on_the_guest": 43}}, "0": {"no_atom_moved_in_this_functional": true, "nearest_atoms_Å": {"S": [2.42, 2.44, 2.45, 2.45]}, "guest_off_its_site_Å": 0.16, "largest_move_of_a_host_atom_Å": 0.2, "the_cell's_moment_μB": 2, "moment_on_the_guest_μB": 1.11, "highest_filled_orbital": {"eV": 0.09, "percent_on_the_guest": 32}, "lowest_empty_orbital": {"eV": 1.8, "percent_on_the_guest": 52}}, "-1": {"nearest_atoms_Å": {"S": [2.44, 2.44, 2.54, 2.54]}, "guest_off_its_site_Å": 0.02, "largest_move_of_a_host_atom_Å": 0.13, "the_cell's_moment_μB": 1, "moment_on_the_guest_μB": 0.72, "highest_filled_orbital": {"eV": 1.03, "percent_on_the_guest": 51}, "lowest_empty_orbital": {"eV": 2.95, "percent_on_the_guest": 66}}}}, "DD-RSH-CAM": {"moments_and_shares": "Hirshfeld's and Voronoi's, in our DFT code", "nearest_atoms_of_the_replaced_atom_Å": {"S": [2.54, 2.54, 2.55, 2.55]}, "by_charge": {"+2": {"nearest_atoms_Å": {"S": [2.22, 2.27, 2.28, 3.42]}, "guest_off_its_site_Å": 1.25, "largest_move_of_a_host_atom_Å": 2.16, "the_cell's_moment_μB": 0, "highest_filled_orbital": {"eV": 0.19, "percent_on_the_guest": 7}, "lowest_empty_orbital": {"eV": 2.93, "percent_on_the_guest": 39}}, "+1": {"nearest_atoms_Å": {"S": [2.4, 2.4, 2.41, 2.41]}, "guest_off_its_site_Å": 0.02, "largest_move_of_a_host_atom_Å": 0.16, "the_cell's_moment_μB": 3, "moment_on_the_guest_μB": 1.38, "highest_filled_orbital": {"eV": -0.13, "percent_on_the_guest": 2}, "lowest_empty_orbital": {"eV": 1.85, "percent_on_the_guest": 40}}, "0": {"nearest_atoms_Å": {"S": [2.45, 2.46, 2.46, 2.47]}, "guest_off_its_site_Å": 0.17, "largest_move_of_a_host_atom_Å": 0.19, "the_cell's_moment_μB": 2, "moment_on_the_guest_μB": 1.27, "highest_filled_orbital": {"eV": -0.05, "percent_on_the_guest": 3}, "lowest_empty_orbital": {"eV": 2.71, "percent_on_the_guest": 58}}, "-1": {"nearest_atoms_Å": {"S": [2.47, 2.47, 2.56, 2.56]}, "guest_off_its_site_Å": 0.02, "largest_move_of_a_host_atom_Å": 0.11, "the_cell's_moment_μB": 1, "moment_on_the_guest_μB": 0.81, "highest_filled_orbital": {"eV": 0.83, "percent_on_the_guest": 44}, "lowest_empty_orbital": {"eV": 3.71, "percent_on_the_guest": 1}}}}}, "structure": {"host": {"relaxed_in": "r²SCAN", "relaxed_by": "our DFT code", "cell": {"a": 5.878}, "sites": [["Cd", "4a", 0, 0, 0], ["S", "4c", 0.25, 0.25, 0.25]], "starting_structure": "a measured one from the Crystallography Open Database"}, "defect_in_r²SCAN": {"supercell_vectors_Å": [[-8.816, 0.0, 8.816], [0.0, 8.816, 8.816], [-8.816, 8.816, 0.0]], "the_16_nearest_atoms_from_the_guest_by_charge_Å": {"+1": [["S", -1.37, 1.39, -1.36], ["S", 1.37, 1.4, 1.36], ["S", 1.39, -1.35, -1.4], ["S", -1.4, -1.35, 1.39], ["Cd", 2.93, -2.89, 0.01], ["Cd", 0.01, -2.88, 2.93], ["Cd", -0.02, -2.88, -2.94], ["Cd", -2.94, -2.89, -0.02], ["Cd", 2.93, 0.02, 2.93], ["Cd", 2.93, 0.07, -2.94], ["Cd", -2.94, 0.07, 2.94], ["Cd", -2.94, 0.02, -2.94], ["Cd", 2.93, 2.96, -0.01], ["Cd", -0.01, 2.96, 2.93], ["Cd", -2.94, 2.96, 0.0], ["Cd", 0.0, 2.96, -2.94]], "0": [["S", 1.5, 1.17, 1.5], ["S", -1.5, 1.19, -1.5], ["S", 1.36, -1.51, -1.36], ["S", -1.36, -1.51, 1.37], ["Cd", 2.93, 2.73, 0.04], ["Cd", 0.04, 2.73, 2.93], ["Cd", -2.94, 2.74, -0.05], ["Cd", -0.05, 2.74, -2.94], ["Cd", -2.91, -0.15, 2.91], ["Cd", 2.91, -0.15, -2.91], ["Cd", -2.9, -3.04, 0.0], ["Cd", 0.0, -3.04, -2.9], ["Cd", 2.9, -3.04, 0.0], ["Cd", 0.0, -3.04, 2.9], ["Cd", -2.99, -0.19, -2.99], ["Cd", 2.99, -0.21, 2.99]], "-1": [["S", -1.36, -1.46, 1.36], ["S", 1.35, -1.46, -1.37], ["S", -1.43, 1.45, -1.44], ["S", 1.42, 1.46, 1.44], ["Cd", 2.84, -0.04, -2.86], ["Cd", -2.86, -0.04, 2.85], ["Cd", 2.89, 0.06, 2.9], ["Cd", 2.89, -2.91, -0.01], ["Cd", -0.01, -2.91, 2.9], ["Cd", -2.9, -2.91, -0.01], ["Cd", -2.91, 0.07, -2.91], ["Cd", -0.02, -2.91, -2.91], ["Cd", 2.9, 2.94, 0.05], ["Cd", -2.91, 2.94, -0.06], ["Cd", 0.04, 2.95, 2.91], ["Cd", -0.06, 2.94, -2.92]]}}}, "notes": {"on all the methods": ["Charges from +4 to −2 were calculated, in a supercell of 54 atoms whose images lie 12.5 Å apart. There, at one mean-value k-point, away from Γ, VASP relaxed 70 defect structures with PBEsol, and then, with r²SCAN, the best at each charge that the defect held. A relaxation stops, often at its first step in the second functional, once it is predicted to gain under 4 meV more in the first or 8 meV in the second (16 after its first step), and that gain is counted. One that runs out of steps may have up to 50 meV left. The size correction (after Kumagai and Oba) uses a static permittivity of 9.1. Of the structures in PBEsol, 28 began from random distortions, at charges of +3, +2, +1, 0 and −1. Where PBEsol left other forms near the best there, the lowest few were relaxed in r²SCAN too. Last, eleven in PBEsol began from the best structure of a nearby charge. That stage found no clearly lower state that is counted. Since the first supercell's size can decide between close structures, one more of them, at a charge of −1, was relaxed in r²SCAN in a larger one too. No clearly lower state came of that.", "An electron that might trap itself beside it wasn't sought.", "Only the nearest neighbours are listed, so longer bonds may be left out.", "Every value leaves out spin–orbit coupling, which in r²SCAN narrows the host's gap by 0.02 eV (1%).", "The host was relaxed with its symmetry kept. On a coarser k-mesh that both codes took, VASP's gap with the supercell's PAW files differs from our DFT code's in HSE06 by −0.006 eV (−0.3%), and in DD-RSH-CAM by +0.008 eV (+0.3%).", "DD-RSH-CAM's share of exact exchange comes from the electronic permittivity in r²SCAN, and wasn't made self-consistent. Fitted to the screening in the random-phase approximation on r²SCAN's bands, its inverse range is 1.23 Å⁻¹.", "The search can still miss a lower structure. In 91 settled defects of a random sample, twelve further random starting structures at each charge that they held lowered the least energy at some Fermi level by over 0.1 eV in 11, in r²SCAN's first supercell. The median of those falls was 0.4 eV (17% of the gap), and the largest 1.9 eV. Counting unstable charges too, 27 of 424 states fell by over 0.1 eV. This record's values include no such further random structures.", "To scale any error here, 0.1 eV is 4.7% of this crystal's gap in HSE06. The tests and other runs of ours that the methods' notes cite mostly used earlier builds of the programs."], "on r²SCAN": ["Aligned by the mean electrostatic potential, HSE06's valence-band top lies 0.39 eV below r²SCAN's, and its conduction-band bottom 0.19 eV above r²SCAN's, whose gap is 1.53 eV with the supercell's settings. Unless it is said below, a deep level stays put while those edges move, so its depth changes by that edge's shift.", "With r²SCAN, VASP also relaxed the states that are stable or nearly so in a larger supercell, of 128 atoms whose images lie 16.6 Å apart, and corrected them likewise. That changed their energies by −0.06 eV at +2, −0.04 eV at +1, +0.04 eV at 0 and +0.02 eV at −1. The results include those changes, while the structures and the relaxation that follows a capture are the first cell's. Any other charge takes the change of the nearest one that was repeated. Counting from the valence-band top, the first cell alone gave (+1/0) at 0.63 eV; (0/−1) at 1.71 eV.", "At a charge of 0, with two unpaired electrons and 62% of the atoms' spin on one Pd, it has 4 S at 2.44 Å, where Cd had 4 S at 2.55 Å. At a charge of −1, with one unpaired electron and 73% of the atoms' spin on one Pd, it has 4 S at 2.41 to 2.49 Å, where Cd had 4 S at 2.55 Å. At a charge of +1, with three unpaired electrons and 50% of the atoms' spin on one Pd, it has 4 S at 2.39 Å, where Cd had 4 S at 2.55 Å.", "At a charge of +2 it or the atoms near it can rearrange, but the best such structure that was found misses being stable by 0.23 eV where it comes nearest: it has 3 S at 2.23 to 2.29 Å, where Cd had 4 S at 2.55 Å (of which 1 S is now 3.43 Å away), and lies 1.2 Å off the site, and one S atom has moved 2.1 Å towards the defect's site, and two S have formed a bond of 2.08 Å.", "At a charge of +1 the defect can capture an electron from the conduction-band bottom, which frees 1.40 eV. Of that relaxation, 0.11 eV is the correction for the cell's size, mostly for the ions' polarisation beyond it. The motion and its forces are only those within the cell. By the forces that set off that motion, the phonons' mean energy is 28 meV, and so the Huang–Rhys factor is 12. That makes the band 0.23 eV wide at half its height in the cold, and 0.32 eV at 300 K. The two states' parabolas cross 0.85 eV up, which is the classical barrier to capture without light. Any error in HSE06's gap passes into these energies. Stiff modes rule the phonons' mean energy, so the Huang–Rhys factor is a lower bound. This isn't the light of a transition within Pd's own d or f shells, which wasn't calculated. In our tests of an earlier version of this method in GaN, emission peaks were 0.15 to 0.9 eV too low, or 4 to 26% of its gap.", "Where Pd has a partly filled d or f shell, its levels are less sure, since r²SCAN misplaces such a shell.", "With the Fermi level at the valence-band top, the formation energy is 2.17 eV at a charge of +4. By these runs that charge is never stable, and in a larger cell the defect may not keep it.", "The size correction reaches 1.6 eV in the first supercell, so the energy at a charge of +3 is less sure.", "The chemical potentials rest on energies at 0 K in r²SCAN, by our DFT code, of the elements, the host and any competing phases, each relaxed within its symmetry and searched for lower magnetic states in small cells. Those phases were picked from lists of known and predicted crystals by earlier calculations and learned potentials' estimates, so one may have been missed. Unmeasured cells that seem to be only the host with a little of the guest weren't counted.", "The formation energy depends only on the difference between the two chemical potentials, and other pairs may give the same."], "on HSE06": ["Our DFT code then relaxed the perfect cell and eight of the defect's structures in HSE06, on the same lattice. The perfect cell's atoms hardly moved. The valence-band top is the perfect cell's highest level, moved by HSE06's step from its k-point to the true top, and the gap of 2.1 eV is HSE06's by our DFT code.", "At each structure's end our DFT code searched for a lower electronic state, with the net spin free. The atoms were held in that search, so it can miss a state that is lower only once they have moved. For the states that count it found none more than 0.03 eV lower.", "With r²SCAN, VASP also relaxed the states that are stable or nearly so in a larger supercell, of 128 atoms whose images lie 16.6 Å apart, and corrected them likewise. That changed their energies by −0.06 eV at +2, −0.04 eV at +1, +0.04 eV at 0 and +0.02 eV at −1. HSE06 wasn't run in that cell, and its energies at those charges are given the same changes. Any other charge takes the change of the nearest one that was repeated.", "As the Fermi level rises through the gap, the defect's charge goes from +2 to +1, then 0, then −1. (+2/+1) lies 0.27 eV above the valence-band top and 1.83 eV below the conduction-band bottom. (+1/0) lies 0.50 eV above the valence-band top and 1.61 eV below the conduction-band bottom. (0/−1) lies 1.53 eV above the valence-band top and 0.57 eV below the conduction-band bottom.", "Counting from the valence-band top, the study from r²SCAN's energies, in the same gap, has (+1/0) at 0.71 eV; (0/−1) at 1.70 eV.", "At a charge of 0, with two unpaired electrons and 56% of the atoms' spin on one Pd, it has 4 S at 2.44 Å, where Cd had 4 S at 2.55 Å. At a charge of +1, with three unpaired electrons and 43% of the atoms' spin on one Pd, it has 4 S at 2.40 Å, where Cd had 4 S at 2.55 Å. At a charge of −1, with one unpaired electron and 72% of the atoms' spin on one Pd, it has 4 S at 2.44 to 2.54 Å, where Cd had 4 S at 2.55 Å. At a charge of +2, it has 3 S at 2.22 to 2.28 Å, where Cd had 4 S at 2.55 Å (of which 1 S is now 3.45 Å away), and lies 1.3 Å off the site, and one S atom has moved 2.2 Å towards the defect's site, and two S have formed a bond of 2.07 Å.", "At a charge of −2 it can rearrange, but the best such structure that was found misses being stable by 0.76 eV where it comes nearest: it has 3 S at 2.40 Å, where Cd had 4 S at 2.55 Å (of which 1 S is now 3.49 Å away), and lies 1.0 Å off the site.", "The defect's own relaxation in HSE06 gained 0.04 eV at +4, 0.02 eV at +3, 0.01 eV at +2, 0.01 eV at +1, 0.00 eV at 0, 0.02 eV at −1 and 0.11 eV at −2.", "At a charge of −1 the defect can capture a hole from the valence-band top, which frees 1.53 eV. The atoms then move, by 3.6 amu^½ Å in mass-weighted distance, and give 0.26 eV to phonons, so the emission peaks at 1.27 eV. Of that relaxation, 0.12 eV is the correction for the cell's size, mostly for the ions' polarisation beyond it. The motion and its forces are only those within the cell. By the forces that set off that motion, the phonons' mean energy is 29 meV, and so the Huang–Rhys factor is 8.9. That makes the band 0.21 eV wide at half its height in the cold, and 0.29 eV at 300 K. The two states' parabolas cross 1.5 eV up, which is the classical barrier to capture without light. Any error in HSE06's gap passes into these energies. The two charges' structures weren't found in matching places and orientations, and copies that are alike in the crystal can differ in energy in this supercell at its one k-point. So the final state was relaxed again from its copy nearest the initial structure, and ended 0.06 eV higher. The forces lead towards that copy, so the relaxation and distance above are to it. Stiff modes rule the phonons' mean energy, so the Huang–Rhys factor is a lower bound. This isn't the light of a transition within Pd's own d or f shells, which wasn't calculated. This hybrid's light, as it's calculated here, wasn't checked against measurement.", "Where Pd has a partly filled d or f shell, its levels are less sure, since its starting structures and spins come from semilocal functionals, and a hybrid too can misplace such a shell. That near the valence-band top, and at so high a charge, (+2/+1) may not lie in the gap at all, given the error of the correction for the cell's size.", "The charge +1 is stable by only 0.11 eV, which is within this method's error, so it may not be stable at all.", "The search can miss holes that are trapped on separate anions, and the hybrid was given a further start for them only where its notes say so, on one choice of atoms. So a state with several holes may lie lower than any here, by some tenths of an eV or more, which would move or add levels on the valence band's side."], "on DD-RSH-CAM": ["Our DFT code then relaxed the perfect cell and eight of the defect's structures in DD-RSH-CAM, on the same lattice. The perfect cell's atoms hardly moved. The valence-band top is the perfect cell's highest level, moved by DD-RSH-CAM's step from its k-point to the true top, and the gap of 2.7 eV is DD-RSH-CAM's by our DFT code. DD-RSH-CAM's share of exact exchange falls from 100% at short range to 18% at long range, which is the inverse of the crystal's electronic permittivity, and is half way between at 0.4 Å.", "At each structure's end our DFT code searched for a lower electronic state, with the net spin free. The atoms were held in that search, so it can miss a state that is lower only once they have moved. At a charge of +4 the state that counts is that search's, with opposed moments and no net spin, and lies 0.05 eV below the state with no net spin from which the search began, which is part of its gain on relaxing.", "With r²SCAN, VASP also relaxed the states that are stable or nearly so in a larger supercell, of 128 atoms whose images lie 16.6 Å apart, and corrected them likewise. That changed their energies by −0.06 eV at +2, −0.04 eV at +1, +0.04 eV at 0 and +0.02 eV at −1. DD-RSH-CAM wasn't run in that cell, and its energies at those charges are given the same changes. Any other charge takes the change of the nearest one that was repeated.", "As the Fermi level rises through the gap, the defect's charge goes from +2 to +1, then 0, then −1. (+2/+1) lies 0.58 eV above the valence-band top and 2.10 eV below the conduction-band bottom. (+1/0) lies 0.65 eV above the valence-band top and 2.03 eV below the conduction-band bottom. (0/−1) lies 1.87 eV above the valence-band top and 0.81 eV below the conduction-band bottom.", "Counting from the valence-band top, the study from r²SCAN's energies, in HSE06's gap of 2.1 eV, has (+1/0) at 0.71 eV; (0/−1) at 1.70 eV. That puts (+1/0) 1.40 eV and (0/−1) 0.41 eV below HSE06's conduction-band bottom.", "At a charge of 0, with two unpaired electrons and 63% of the atoms' spin on one Pd, it has 4 S at 2.46 Å, where Cd had 4 S at 2.55 Å. At a charge of +1, with three unpaired electrons and 46% of the atoms' spin on one Pd, it has 4 S at 2.40 Å, where Cd had 4 S at 2.55 Å. At a charge of −1, with one unpaired electron and 81% of the atoms' spin on one Pd, it has 4 S at 2.47 to 2.56 Å, where Cd had 4 S at 2.55 Å. At a charge of +2, it has 3 S at 2.22 to 2.28 Å, where Cd had 4 S at 2.55 Å (of which 1 S is now 3.42 Å away), and lies 1.3 Å off the site, and one S atom has moved 2.2 Å towards the defect's site, and two S have formed a bond of 2.06 Å.", "The defect's own relaxation in DD-RSH-CAM gained 0.10 eV at +4, 0.07 eV at +3, 0.01 eV at +2, 0.02 eV at +1, 0.01 eV at 0, 0.05 eV at −1 and 0.11 eV at −2.", "At a charge of −1 the defect can capture a hole from the valence-band top, which frees 1.87 eV. The atoms then move, by 3.7 amu^½ Å in mass-weighted distance, and give 0.36 eV to phonons, so the emission peaks at 1.51 eV. Of that relaxation, 0.13 eV is the correction for the cell's size, mostly for the ions' polarisation beyond it. The motion and its forces are only those within the cell. By the forces that set off that motion, the phonons' mean energy is 27 meV, and so the Huang–Rhys factor is 13. That makes the band 0.23 eV wide at half its height in the cold, and 0.33 eV at 300 K. The two states' parabolas cross 1.6 eV up, which is the classical barrier to capture without light. Any error in DD-RSH-CAM's gap passes into these energies. Stiff modes rule the phonons' mean energy, so the Huang–Rhys factor is a lower bound. This isn't the light of a transition within Pd's own d or f shells, which wasn't calculated. This hybrid's light, as it's calculated here, wasn't checked against measurement.", "Where Pd has a partly filled d or f shell, its levels are less sure, since its starting structures and spins come from semilocal functionals, and a hybrid too can misplace such a shell.", "The charge +1 is stable by only 0.04 eV, which is within this method's error, so it may not be stable at all.", "The search can miss holes that are trapped on separate anions, and the hybrid was given a further start for them only where its notes say so, on one choice of atoms. So a state with several holes may lie lower than any here, by some tenths of an eV or more, which would move or add levels on the valence band's side."]}, "run_times": ["HSE06 single point, with a search for lower states, in our DFT code, 2 runs (54 atoms): 304 to 2,341 s each on 8 vCPUs (Intel Xeon).", "HSE06 relaxation, with a search for lower states, in our DFT code, 10 runs (54 atoms): 258 to 1,760 s each on 8 vCPUs (AMD EPYC, Intel Xeon).", "HSE06 band edges of the host in our DFT code (2 atoms): 31 s on 16 vCPUs (Intel Xeon).", "DD-RSH-CAM single point, with a search for lower states, in our DFT code, 2 runs (54 atoms): 576 to 2,391 s each on 8 vCPUs (Intel Xeon).", "DD-RSH-CAM relaxation, with a search for lower states, in our DFT code, 10 runs (54 atoms): 289 to 6,152 s each on 8 vCPUs (AMD EPYC, Intel Xeon).", "DD-RSH-CAM band edges of the host in our DFT code (2 atoms): 38 s on 16 vCPUs (Intel Xeon).", "HSE06 single point of a reference in our DFT code, 2 runs (1 to 2 atoms): 12 to 22 s each on 8 vCPUs (AMD EPYC).", "r²SCAN single point, with a search for lower states, in our DFT code, 4 runs (54 atoms): 43 to 200 s each on 8 vCPUs (AMD EPYC).", "r²SCAN single point of a reference in our DFT code, 2 runs (1 to 2 atoms): 3 to 5 s each on 8 vCPUs (AMD EPYC)."]}